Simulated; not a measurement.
{"formula": "CH3CsN2O", "space_group": "P2_12_12_1", "property": "lattice thermal conductivity", "of": {"temperature_K": 300}, "method": {"name": "the phonons' Boltzmann equation with three-phonon, four-phonon and isotope scattering, and wave-like tunnelling between branches, on forces from r²SCAN+rVV10", "program": "The DFT code, phono3py 4.13 and FourPhonon 1.3, with our own scripts for the force constants", "known_error": "In our tests near 300 K, some in PBEsol, crystals that were too anharmonic for this method or had imaginary modes came out at 0.3 to 4 times the measured value."}, "notes": ["The crystal is taken as perfectly ordered, and any mixing of its elements on one kind of site, as in a solid solution, would usually lower the conductivity, and greatly if their masses differ widely.", "Wavevectors q are in the reciprocal axes of the conventional cell.", "The remaining notes are on the crystal's structure and ground state.", "The gap in r²SCAN+rVV10 is typically 20 to 30% too narrow, by our tests."], "caution": "Some of these results are doubtful; see the notes after them.", "values": {"conductivity_W_per_m_K": null}, "structure": {"cell": {"a": 6.37, "b": 7.179, "c": 8.81}, "sites": [["Cs", "4a", 0.1526, 0.0761, 0.1279], ["C", "4a", 0.1911, 0.5842, 0.0489], ["O", "4a", 0.0406, 0.4682, 0.0627], ["N", "4a", 0.1762, 0.393, 0.6719], ["N", "4a", 0.2179, 0.6859, 0.9238], ["H", "4a", 0.0402, 0.3198, 0.6544], ["H", "4a", 0.1555, 0.229, 0.439], ["H", "4a", 0.181, 0.4929, 0.7549]], "relaxed_in": "r²SCAN+rVV10", "starting_structure": "a calculated one from the Materials Project"}, "ground_state": {"method": "r²SCAN+rVV10", "program": "dft", "energy_above_hull_meV_per_atom": 4, "magnetic_order": "none"}, "notes_on_the_results": {"notes": ["The conductivity isn't settled, since the calculation gives its phonons a mean width of 17.8% of their frequencies, counting none as over 100%, which is too wide for the method, whose limit is 8%. That width may be the method's error, since the crystal has stiff bonds, with phonons up to 3438 cm⁻¹, and where such bonds swing, as in a molecular ion, this method can overstate four-phonon scattering. Without four-phonon scattering, whose calculated rates are unsure once they are so high, the mean width would be 5.0%. The fitted force constants give no imaginary phonon.", "The solution itself came to 0.94 W/(m K), as a mean over directions. That and the figures below may be far off, and count as no values. In our tests, crystals that were too anharmonic mostly came out at 0.4 to 0.9 times their measured conductivities, but CuI at 4 times. The force constants were fitted to the forces in 70 randomly displaced supercells, with Born charges found by perturbation theory with r²SCAN.", "By direction, the solution came to 1.02 W/(m K) along a, 0.98 along b and 0.81 along c.", "The heat capacity is 1.59 MJ/(m³ K). In displacements as large as classical thermal motion's, the cubic forces are 15% of the harmonic ones. The strongest bonds set that figure, which says little of a loosely held atom. Over all the modes, most of which carry little heat, the phonons' widths are on average 17.8% of their frequencies, and would be 5.0% without four-phonon scattering. Four-phonon collisions make 28% of the scattering of those that carry the heat.", "Half of the heat is carried by phonons below 25 cm⁻¹, and nine tenths below 65, in a spectrum that reaches 3438 and whose widest gap runs from 1658 to 3209. Half is carried by free paths of over 11 nm, in modes that hold 0.74% of the heat capacity. Half is carried by phonons that are faster than 1.6 km/s, and half by those that live longer than 6.2 ps. These medians follow whichever modes still carry the heat, so more scattering can raise them.", "By frequency, in steps of 20 cm⁻¹ from zero, the shares of the heat are 34, 47, 8, 4, 0, 1 and 1%, with 4% above 140. By branch, counted from the lowest at each wavevector, the first 6 carry 35, 29, 14, 8, 1 and 1%, and the other 90 together 13%.", "These are the 8 modes with the largest shares of the heat on this mesh of 175 wavevectors, each with its number of equivalent wavevectors, its frequency, speed and lifetime, and their joint share: branch 3 at q = (1/7, 0, 0), ×2, 24 cm⁻¹, 2.9 km/s, 8.4 ps, 4.1%; branch 3 at q = (0, 0, 1/5), ×2, 20 cm⁻¹, 2.5 km/s, 11 ps, 3.9%; branch 1 at q = (1/7, 1/5, 1/5), ×8, 19 cm⁻¹, 1.6 km/s, 6.9 ps, 3.8%; branch 2 at q = (1/7, 1/5, 1/5), ×8, 25 cm⁻¹, 1.5 km/s, 8.4 ps, 3.7%; branch 1 at q = (0, 1/5, 0), ×2, 14 cm⁻¹, 1.9 km/s, 12 ps, 3.6%; branch 2 at q = (1/7, 1/5, 0), ×4, 24 cm⁻¹, 1.7 km/s, 9.5 ps, 3.2%; branch 4 at q = (0, 1/5, 1/5), ×4, 39 cm⁻¹, 2.4 km/s, 4.7 ps, 3.1%; branch 2 at q = (0, 1/5, 0), ×2, 20 cm⁻¹, 1.7 km/s, 14 ps, 3.1%. The modes nearest Γ also stand for the longer waves that the mesh misses, so their shares, and those of the lowest frequencies, depend on the mesh. The four-phonon rates are sampled at random, so the lifetime and share of a mode that is scattered mostly that way can be far off.", "It would be 19% higher without four-phonon scattering, the same with one isotope of each element, and the same by relaxation times. Tunnelling between modes gives 65% of it, or 0.61 W/(m K), which is left out of the shares of the heat above. Our own correction for the longest sound waves, which phono3py's mesh samples poorly, gives 7% of the conductivity. In grains of 100 nm, whose walls scatter every phonon, it is 0.90 W/(m K), or 96% as much. That includes 0.61 W/(m K) of tunnelling, which was calculated again with the walls' scattering added to the modes' widths. Of the heat in those grains, tunnelling aside, half is carried below 26 cm⁻¹ and nine tenths below 70, and the lowest three branches carry 75%. With tunnelling, the conductivity within such a grain is 0.98 W/(m K) along a, 0.94 along b and 0.77 along c. Tunnelling isn't calculated again for the mean values without four-phonon scattering and with one isotope of each element, but is held at 0.61 W/(m K).", "By the fitted force constants, the lowest optical mode at Γ is 39 cm⁻¹, with 90% of its kinetic energy on Cs; and the lowest mode of the waves that double the cell, at q = (0, 0, 1/2), is 32 cm⁻¹, moving the atoms mostly along b, with 79% of its kinetic energy on Cs. Under 40 cm⁻¹ the fit can be off by tens of cm⁻¹, and can hide a weak instability. A mode can be low because its atoms are heavy, so these shares needn't show which atom is held most loosely.", "At 300 K its phonons are strongly damped. Heat then also shifts their frequencies, which is left out, and can change the value by a third or more. The widths and the four-phonon share may be too high, and the conductivity too low, since the crystal has stiff bonds, with phonons up to 3438 cm⁻¹, and where such bonds swing, as in a molecular ion, this method can overstate four-phonon scattering. Hydrogen's zero-point motion is large, and its effect on the force constants is left out. In our test, r²SCAN gave LiH 1.5 times its measured conductivity, and NaH 3 times a pressed pellet's.", "A separate calculation of its harmonic spectrum, by frozen waves, found no imaginary mode at its own wavevectors."]}, "run_times": {"this_property": ["Drawing of randomly displaced supercells: 4 s on 4 vCPUs (AMD EPYC).", "r²SCAN+rVV10 single point, 74 runs: from 6 s (96 atoms, 4 k-points) to 24 s (160 atoms, 6 k-points) on 16 vCPUs (AMD EPYC), summing to 16 min.", "r²SCAN DFPT permittivity and Born charges with their ground state (32 atoms, 24 k-points, further k-points of its own for the field's response): 17 s on 16 vCPUs (AMD EPYC).", "phono3py and FourPhonon, phonon Boltzmann transport with three-phonon scattering and randomly sampled four-phonon processes, after a fit of force constants to given forces (32 atoms, 175 three-phonon q-points): 9.2 min on 16 vCPUs (AMD EPYC).", "Together these used 6.9 vCPU-hours."]}}